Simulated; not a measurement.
{"formula": "Sn2Se3", "space_group": "R-3m", "property": "relaxed structure and formation energy", "method": {"name": "r²SCAN+rVV10", "program": "dft", "known_error": "On layered crystals in our tests, it missed measured formation enthalpies by 0.08 eV per atom and volumes by 1.9% on average. Its competing phases and elements may have used one too. Put on one zero, their energies agreed within 0.13 meV per atom in nine of ten, but about one magnetic run in fifty ended in another state."}, "notes": ["A learned potential took the relaxation's first steps, and DFT finished it. No distortion of lower symmetry was looked for, except any that an order of spins or orbitals brings, so the crystal may be unstable against one.", "The values with spin–orbit coupling rest on a further run, with no atom moved. All the others leave it out.", "The hull is built from a list of measured and predicted phases of these elements, in the same method. Most of those were relaxed by a learned potential and then loosely by DFT, which in a few left the potential's cell as it was.", "The states at the Fermi level are averaged over about 0.1 eV.", "A label such as Se1 counts that element's sites, in the structure's order.", "The formation energy is relative to grey Sn and trigonal Se."], "structure": {"cell": {"a": 3.998, "c": 28.176}, "sites": [["Sn", "6c", 0, 0, 0.3972], ["Se", "3a", 0, 0, 0], ["Se", "6c", 0, 0, 0.217]], "relaxed_in": "r²SCAN+rVV10", "before_relaxation": {"source": "a calculated one from the Alexandria database", "space_group": "R-3m", "cell": {"a": 4.026, "c": 29.566}, "sites": [["Sn", "6c", 0, 0, 0.396], ["Se", "3a", 0, 0, 0], ["Se", "6c", 0, 0, 0.2195]]}}, "values": {"formation_energy_eV_per_atom": -0.43, "energy_above_hull_meV_per_atom": 27, "cohesive_energy_eV_per_atom": 3.44, "band_gap_eV": 0.0, "states_at_fermi_level_per_eV_per_atom": 0.3, "unenhanced_sommerfeld_coefficient_mJ_per_K2_per_mol_of_atoms": 0.7, "density_g_per_cm3": 6.06, "volume_Å3_per_atom": 26.0, "magnetic_order": "none", "formation_energy_with_spin_orbit_eV_per_atom": -0.424, "band_gap_with_spin_orbit_eV": 0.0, "states_at_fermi_level_with_spin_orbit_per_eV_per_atom": 0.3, "dimensions_of_bonding": 2, "is_polar": false, "nearest_neighbours_Å": {"Sn–Se": 2.74}, "neighbours": {"Sn": "6 Se (3 at 2.74 and 3 at 2.93 Å) [SnSe₆ octahedron, angles 86 to 94°]", "Se1": "6 Sn at 2.93 Å", "Se2": "3 Sn at 2.74 Å"}, "shortest_distances_of_other_pairs_Å": {"Sn–Sn": 4.0}, "lowest_mixture_of_other_formulas": [{"formula": "SnSe2", "space_group": "P-3m1", "share_of_atoms": 0.6, "formation_energy_eV_per_atom": -0.443, "structure_is_from": "the Materials Project"}, {"formula": "SnSe", "space_group": "Pnma", "share_of_atoms": 0.4, "formation_energy_eV_per_atom": -0.478, "structure_is_from": "the Materials Project"}], "energy_above_that_mixture_meV_per_atom": 27}, "notes_on_the_results": {"notes": ["The strongest bonds, judged by their lengths, form layers, and the shortest contact between those is Se–Se at 3.66 Å.", "Another structure of this formula, one built by analogy with a form of Sn₂S₃, in space group Pnma, lies 21 meV per atom below the crystal. That structure has a formation energy of −0.452 eV per atom and 27.0 Å³ per atom, and is listed with 20 atoms in its primitive cell. On its own mesh of k-points, that structure's gap is 0.4 eV in r²SCAN+rVV10 (a full calculation, which looks between those k-points, may find it up to 1 eV narrower, or closed).", "No moments survive from a start with parallel spins.", "Its electrons could fill whole bands, but these overlap the next by at least 0.71 eV."]}, "run_times": {"relaxation_and_ground_state": ["The learned potential PET-MAD, first guess at the structure, which DFT may not use (5 atoms): 11 s on 4 vCPUs (Intel Xeon).", "r²SCAN+rVV10 single point, 3 runs (5 atoms): from 9 s (100 k-points, spin-polarised) to 11 s (338 k-points, spin-polarised, light settings) on 4 vCPUs (AMD EPYC), summing to 29 s.", "r²SCAN+rVV10 relaxation, 2 runs (5 atoms, 6 steps): 8 s (392 k-points) and 11 s (784 k-points) on 16 vCPUs (AMD EPYC).", "r²SCAN+rVV10 single point with band energies, 2 runs (5 atoms, 432 k-points): 8 s (bands at 208 k-points) and 15 s (bands at 739 k-points) on 16 vCPUs (AMD EPYC).", "r²SCAN+rVV10 single point with band energies, 2 runs (5 atoms, 432 k-points): 10 s (bands at 38 k-points) and 13 s (bands at 68 k-points) on 4 vCPUs (AMD EPYC).", "r²SCAN+rVV10 single point with density of states (5 atoms, 169 k-points, 1,352-point k-mesh for the density of states): 13 s on 4 vCPUs (AMD EPYC).", "r²SCAN+rVV10+SOC single point with density of states (5 atoms, 169 k-points, 1,352-point k-mesh for the density of states): 11 s on 16 vCPUs (AMD EPYC).", "Together these used 19 vCPU-minutes."]}}